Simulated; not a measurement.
{"formula": "Co2PdBr6", "space_group": "C2/c", "property": "electric field gradients and quadrupole couplings", "method": {"name": "r²SCAN+U+rVV10 (U = 2.3 eV on Co)", "program": "dft", "known_error": "In our tests on 74 crystals, none a known magnet or with a U, 83 quadrupole couplings lay typically 10% from the measured ones, but small ones can be far off, and in four salts with nearly degenerate d orbitals Fe's Mössbauer splittings were mostly 1.6 to 3 times too large."}, "notes": ["The gradients are for atoms at rest. Vzz is the tensor's principal value of largest size. A coupling is the size of eQVzz/h, for the isotope's tabulated quadrupole moment Q (Stone, IAEA, INDC(NDS)-0833, 2021). A site's number counts its element's sites in the structure's order.", "The gradients are those of the magnetic state, whose order, uneven filling of the orbitals or slight distortion can give a site a gradient or an asymmetry that the structure's symmetry forbids. Where it makes a site's atoms differ, the largest is given. An NQR line leaves out the hyperfine field of that order, which would split it.", "The remaining notes are on the crystal's structure and ground state.", "In our tests on five chlorides and bromides, the gap in r²SCAN with a U was up to 1.5 eV too narrow.", "r²SCAN+U+rVV10 can choose the wrong magnetic order, or give one to a crystal that really has none."], "caution": "Some of these results are doubtful; see the notes after them.", "structure": {"cell": {"a": 12.32, "b": 10.869, "c": 7.287, "beta": 91.97}, "sites": [["Co", "8f", 0.1861, 0.0717, 0.3003], ["Pd", "4e", 0, 0.403, 0.25], ["Br", "8f", 0.1189, 0.4274, 0.6509], ["Br", "8f", 0.1202, 0.0958, 0.6088], ["Br", "8f", 0.1258, 0.2516, 0.1249]], "relaxed_in": "r²SCAN+U+rVV10 (U = 2.3 eV on Co)", "starting_structure": "a calculated one from the Alexandria database"}, "values": {"sites": {"Co": {"Vzz_1e21_V_per_m2": 2.5, "asymmetry": 0.61, "isotope": "59Co", "quadrupole_coupling_size_MHz": 25.4, "highest_NQR_line_MHz": 5.23}, "Pd": {"Vzz_1e21_V_per_m2": null}, "Br1": {"Vzz_1e21_V_per_m2": 34.2, "asymmetry": 0.76, "Vzz_axis": "at 44° to its shortest bond (to Co)", "isotope": "79Br", "quadrupole_coupling_size_MHz": 255, "highest_NQR_line_MHz": 140}, "Br2": {"Vzz_1e21_V_per_m2": -21.8, "asymmetry": 0.88, "Vzz_axis": "at 89° to its shortest bond (to Co)", "isotope": "79Br", "quadrupole_coupling_size_MHz": 163, "highest_NQR_line_MHz": 91.5}, "Br3": {"Vzz_1e21_V_per_m2": 35.5, "asymmetry": 0.77, "Vzz_axis": "towards a neighbouring Pd", "isotope": "79Br", "quadrupole_coupling_size_MHz": 265, "highest_NQR_line_MHz": 145}}}, "ground_state": {"method": "r²SCAN+U+rVV10", "program": "dft", "energy_above_hull_meV_per_atom": 91, "magnetic_order": "antiferromagnetic"}, "notes_on_the_results": {"notes": ["In 10²¹ V/m², Vzz comes out as −25.1 (asymmetry 0.00) at Pd. That isn't given as a value, since it's what is left of large parts that cancel, on which our codes have disagreed.", "By Löwdin's projections, Br1's p orbital along the axis of Vzz holds 1.61 electrons, and the two across it 1.89 each on average; Br2's p orbital along the axis of Vzz holds 1.95 electrons, and the two across it 1.79 each on average; Br3's p orbital along the axis of Vzz holds 1.61 electrons, and the two across it 1.90 each on average. These counts move charge from anions to cations, so they compare only between sites with like neighbours, and to about 0.03 electron. In our tests such counts followed large changes of a gradient, but not always those of about 10%.", "Where the asymmetry is near 1, Vzz's sign and axis say little.", "The remaining notes are on the crystal's structure and ground state.", "The electrons with a U may settle in several states, and this is the lowest that a search found in this cell."]}, "run_times": {"this_property": ["r²SCAN+U+rVV10 single point with electric field gradients (18 atoms, 80 k-points, spin-polarised): 1.7 min on 16 vCPUs (Intel Xeon).", "r²SCAN+U+rVV10 single point (18 atoms, 80 k-points, spin-polarised): 1.8 min on 16 vCPUs (Intel Xeon).", "Together these used 56 vCPU-minutes."]}}